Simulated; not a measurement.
{"series": "Exchange of hydroxide, oxide or water for Cl⁻, and a proton, to give W(VI) with 1 × chloride, at a net charge of q", "what_changes": "the net charge q, by protons", "about": "These values are gathered from the members' own records, and the series may have further members that aren't given here. A pair of members is compared in the methods that have both. The methods disagree on it if two put it in opposite orders, each by more than any stated margin, and it's otherwise too close to tell if one is within that margin. Signs are counted likewise. A percentage is null where the mean size is within the margin. Agreement between methods doesn't show that they're right.", "quantities": [{"quantity": "log₁₀ K of exchange, with 12 outer waters", "methods_and_checks": ["Single points in def2-TZVPD and SMD water, with any CCSD(T) in a local approximation (DLPNO) and near its basis limit, on B3LYP-D4's structures and vibrations of the lowest forms that a learned potential proposed, at 25 °C. Any CCSD(T) has ωB97M-V's outer waters. All methods share their arrangements, which scatter by about 6 kJ/mol a solute, so small differences between members may be chance. We found too few measured constants of this sort to check it. As a rough guide, this is the check of our binding constants. Against 553 binding constants that were measured, or follow from measured constants, ωB97M-V's values with 12 outer waters were 2.5 powers of ten off on average (50% of their mean size), with a mean error of +1.8.", "The local approximation can err more for a metal's oxo ions than for other species. On seven such reactions it was within 0.04 eV of canonical CCSD(T) for four, and off by 1.0, 2.2 and 2.3 powers of ten for the rest, the last being for HMnO₄'s pKa with no outer waters, which it puts at −2.0 against the canonical −4.3 (about 50% off)."], "members": [{"member": "q = 0", "note": "[WO₂(OH)₂(H₂O)₂] + Cl⁻ + H⁺ ⇌ [WO₂Cl(OH)(H₂O)₂] + H₂O.", "ωB97M-V": -2.5, "PBE0-D3(BJ)": -2.9, "r²SCAN-D4": -4.2, "CCSD(T)": -0.2}, {"member": "q = −1", "note": "[WO₃(OH)]⁻ + Cl⁻ + H₂O + H⁺ ⇌ [WO₂Cl(OH)₂(H₂O)]⁻.", "ωB97M-V": 1.2, "PBE0-D3(BJ)": -3.7, "r²SCAN-D4": -1.0, "CCSD(T)": 0.8}], "agreement": {"margin": 0.5, "all methods": {"on_each_member's_sign": {"agree": 0, "disagree": 1, "too_close_to_tell": 1}, "on_each_pair's_order": {"agree": 0, "disagree": 1}}, "PBE0-D3(BJ) against ωB97M-V": {"on_each_member's_sign": {"agree": 1, "disagree": 1}, "on_each_pair's_order": {"agree": 0, "disagree": 1}, "mean_difference": -2.65, "mean_absolute_difference_as_percent_of_the_mean_size": 143.2, "mean_absolute_difference_in_changes_between_members_as_percent_of_their_mean_size": 121.6}, "r²SCAN-D4 against ωB97M-V": {"on_each_member's_sign": {"agree": 1, "disagree": 1}, "on_each_pair's_order": {"agree": 1, "disagree": 0}, "mean_difference": -1.95, "mean_absolute_difference_as_percent_of_the_mean_size": 105.4, "mean_absolute_difference_in_changes_between_members_as_percent_of_their_mean_size": 13.5}, "CCSD(T) against ωB97M-V": {"on_each_member's_sign": {"agree": 1, "disagree": 0, "too_close_to_tell": 1}, "on_each_pair's_order": {"agree": 1, "disagree": 0}, "mean_difference": 0.95, "mean_absolute_difference_as_percent_of_the_mean_size": 73.0, "mean_absolute_difference_in_changes_between_members_as_percent_of_their_mean_size": 73.0}}}, {"quantity": "log₁₀ K of exchange, with no outer waters", "methods_and_checks": ["Single points in def2-TZVPD and SMD water, with any CCSD(T) in a local approximation (DLPNO) and near its basis limit, on B3LYP-D4's structures and vibrations of the lowest forms that a learned potential proposed, at 25 °C. Each species' form was chosen by ωB97M-V, allowing for outer waters, and so needn't be its lowest without them, or in another method. We found too few measured constants of this sort to check it. As a rough guide, this is the check of our binding constants. Against 553 binding constants that were measured, or follow from measured constants, ωB97M-V's values with no outer waters were 9.3 powers of ten off on average (185% of their mean size), with a mean error of +9.3.", "The local approximation can err more for a metal's oxo ions than for other species. On seven such reactions it was within 0.04 eV of canonical CCSD(T) for four, and off by 1.0, 2.2 and 2.3 powers of ten for the rest, the last being for HMnO₄'s pKa with no outer waters, which it puts at −2.0 against the canonical −4.3 (about 50% off)."], "members": [{"member": "q = 0", "note": "[WO₂(OH)₂(H₂O)₂] + Cl⁻ + H⁺ ⇌ [WO₂Cl(OH)(H₂O)₂] + H₂O.", "ωB97M-V": 3.0, "PBE0-D3(BJ)": 6.3, "r²SCAN-D4": 4.8, "LC-ωPBE-D3(BJ)": 6.2, "CCSD(T)": 6.9}, {"member": "q = −1", "note": "[WO₃(OH)]⁻ + Cl⁻ + H₂O + H⁺ ⇌ [WO₂Cl(OH)₂(H₂O)]⁻.", "ωB97M-V": 4.4, "PBE0-D3(BJ)": 6.1, "r²SCAN-D4": 7.0, "LC-ωPBE-D3(BJ)": 6.9, "CCSD(T)": 5.7}, {"member": "q = −2", "note": "[WO₄]²⁻ + Cl⁻ + H₂O + H⁺ ⇌ [WO₂Cl(OH)₃]²⁻.", "ωB97M-V": 3.4, "PBE0-D3(BJ)": 4.6, "r²SCAN-D4": 5.7, "LC-ωPBE-D3(BJ)": 5.6, "CCSD(T)": 4.1}], "agreement": {"margin": 0.5, "all methods": {"on_each_member's_sign": {"agree": 3, "disagree": 0}, "on_each_pair's_order": {"agree": 1, "disagree": 2}}, "PBE0-D3(BJ) against ωB97M-V": {"on_each_member's_sign": {"agree": 3, "disagree": 0}, "on_each_pair's_order": {"agree": 1, "disagree": 0, "too_close_to_tell": 2}, "mean_difference": 2.07, "mean_absolute_difference_as_percent_of_the_mean_size": 57.4, "mean_absolute_difference_in_changes_between_members_as_percent_of_their_mean_size": 150.0}, "r²SCAN-D4 against ωB97M-V": {"on_each_member's_sign": {"agree": 3, "disagree": 0}, "on_each_pair's_order": {"agree": 2, "disagree": 0, "too_close_to_tell": 1}, "mean_difference": 2.23, "mean_absolute_difference_as_percent_of_the_mean_size": 62.0, "mean_absolute_difference_in_changes_between_members_as_percent_of_their_mean_size": 57.1}, "LC-ωPBE-D3(BJ) against ωB97M-V": {"on_each_member's_sign": {"agree": 3, "disagree": 0}, "on_each_pair's_order": {"agree": 2, "disagree": 0, "too_close_to_tell": 1}, "mean_difference": 2.63, "mean_absolute_difference_as_percent_of_the_mean_size": 73.1, "mean_absolute_difference_in_changes_between_members_as_percent_of_their_mean_size": 71.4}, "CCSD(T) against ωB97M-V": {"on_each_member's_sign": {"agree": 3, "disagree": 0}, "on_each_pair's_order": {"agree": 1, "disagree": 1, "too_close_to_tell": 1}, "mean_difference": 1.97, "mean_absolute_difference_as_percent_of_the_mean_size": 54.6, "mean_absolute_difference_in_changes_between_members_as_percent_of_their_mean_size": 228.6}}}, {"quantity": "the product's shortest bond from the centre to that ligand, in Å", "methods_and_checks": ["B3LYP-D4 in C-PCM water, with no outer waters. Each species' form was chosen by ωB97M-V, allowing for outer waters, and so needn't be its lowest without them, or in another method."], "members": [{"member": "q = 0", "note": "In [WO₂Cl(OH)(H₂O)₂].", "B3LYP-D4": 2.411}, {"member": "q = −1", "note": "In [WO₂Cl(OH)₂(H₂O)]⁻.", "B3LYP-D4": 2.648}, {"member": "q = −2", "note": "In [WO₂Cl(OH)₃]²⁻.", "B3LYP-D4": 2.899}]}]}